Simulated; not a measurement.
{"film": "amorphous InGaZnO₄ of low density (4.75 g/cm³)", "defect": "one H in an oxygen vacancy", "method": "Plane-wave PAW DFT in VASP 6.6.1, with the potentials In_d, Ga_d_GW, Zn, O and H, at 450 eV, in a periodic amorphous cell of about 72 metal atoms, made self-consistent at the one k-point (¼, ¼, ¼). Each run begins with a rough one in PBEsol, which in a charged cell gives a BRMIX warning, as it starts from neutral atoms. Every run is a single point at a structure that r²SCAN relaxed in our DFT code, in a cell that a learned potential had quenched. A defect's structure is a minimum from a search about one site. It needn't be the lowest there, nor its charge the stable one. The cell has one defect for about 100 O, and a uniform background cancels any charge. Its O are matched to the perfect film's by the least movement, which also names any vacant site, and a distance from the defect is from the nearest of that site and its H. r²SCAN and LAK are meta-GGAs, and HSE06 is a screened hybrid. A shift is a core electron's binding energy, as XPS sees it, less its element's mean in the perfect cell. An initial-state shift has no hole, and is that of the depth of r²SCAN's 1s level, for the metals too. A shift with the hole comes from the cost in total energy of taking an electron from one atom's O 1s, In 3d, Ga 2p or Zn 2p shell and out of the cell, while the valence electrons relax, without spin, and the atoms and the other core electrons are held. That cost less the 1s level's depth is set against its mean over eight O, or two atoms of that metal, drawn at random from the perfect cell, and the difference is added to the initial-state shift. A defect's cell is aligned with the perfect one on the levels of the half of the atoms that lie furthest from the defect. The atoms described are any hydroxyl's O, the nearest metal to any H on metal and, where electrons are trapped, the nearby metal or pair of metals whose spheres gain most s electrons in r²SCAN. Beside an H, those must also match the metals that hold the electrons in our DFT code. If that leaves no O or no metal, the most changed one is added, which is that within 4 Å whose 1s level the defect moves most, up or down. In, Ga and Zn count as bonded to O within 2.65, 2.35 and 2.5 Å, and to H within 2.45, 2.2 and 2.25, and H to O within 1.3.", "film's_making": "The film is modelled by 8 cubic, periodic and stoichiometric cells of 168 atoms, with no surface and no hydrogen of their own. A learned potential cooled each from a melt, at 10 K/ps from 1,900 to 700 K, in a swollen box that it then released, which left it less dense, with wider voids. r²SCAN relaxed the cells to zero pressure, though a cube keeps a shear stress of about 1 GPa, and aged them: it put a vacancy (neutral, and +2) or a proton at each O, or a hydride beside each metal atom, relaxed, undid that and relaxed again, and kept any form that was over 0.04 eV lower with no O–O or metal–metal bond. A wider search can still find lower ones. A sputtered or ALD film isn't made so, and its structure may differ.", "known_errors": "An initial-state shift can have the wrong sign beside a defect: in our first 450 or so defects, r²SCAN's hole added 0.4 to 1.0 eV at a hydroxyl, and took 0.3 to 1.0 eV from a metal with trapped electrons, 0.2 ± 0.1 from a hydride's metal and 0.1 ± 0.2 from an O beside a vacancy. Beside a charged defect that was alone, with no free carriers, the shifts would be roughly 0.2 eV higher for each positive charge and lower for each negative one, which can be 100% of them, and that isn't added. The few drawn atoms leave the zero of the shifts with a hole unsure by about 0.04 eV, or 8% of a shift of 0.5 eV. In five defects' cells, a cutoff of 600 eV or four k-points moved r²SCAN's shifts by at most 0.01 eV, or 2% of their mean size. Between gases, such shifts were within about 5% of those of PySCF with all electrons, though each metal had only two or three gases. No larger cell was tried, and no second code has repeated a film.", "lab_check": "Against hydroxyls' measured O 1s shifts in eight crystalline hydroxides and oxyhydroxides, r²SCAN's were 14% (0.16 eV) off on average, mostly too small, which passes our bar of 25%. LAK's and HSE06's were 12% off. In amorphous InGaZnO₄, ZnGa₂O₄ and ZnAl₂O₄, seven separations of O 1s from a metal's line, less the same in that metal's own oxide, were 92% (0.23 eV) off in r²SCAN, which misses that bar, though the sources themselves scatter by 0.1 to 0.3 eV. The shifts of metal–metal bonds in GaSe and InSe had the right sign and were 33% too small, but are too few for a test. No shift at a vacancy or a hydride was checked.", "series": "XPS shifts: single H atoms in oxygen vacancies in amorphous InGaZnO₄ of low density (4.75 g/cm³)", "cell": {"name": "cell 5, site 150", "atoms_with_no_defect": "In24 Ga24 Zn24 O96", "side_Å": 13.77, "film's_density_g/cm³": 4.75}, "charge": "−1", "hydrogen_is": "H on metal", "metals_about_the_vacant_site_in_the_perfect_film": "In2Ga", "atoms_within_4_Å_of_the_defect_or_described_below,_by_their_numbers_in_this_cell,_xyz_in_Å": "the vacant site: 0.30 0.06 0.11; H 167: 0.00 0.00 0.00; Ga 28: -0.16 0.84 -1.37; In 23: 0.04 -1.62 1.00; O 78: -1.98 0.96 -1.66; O 86: -0.79 -0.51 2.60; O 133: 0.65 -0.10 -2.70; O 146: 2.10 -1.72 1.29; O 157: 2.93 1.20 0.08; O 135: 0.60 2.50 -1.40; O 164: -0.84 2.44 1.35; O 132: -1.23 -2.73 -0.30; Ga 34: -1.22 1.25 2.74; Zn 62: 2.46 2.68 -1.10; O 95: 3.08 -1.79 -1.44; In 17: 3.97 -0.67 0.24; Ga 27: 3.00 2.25 1.54", "about_this_form": ["In r²SCAN this form's highest filled level lies over the conduction edge or within 0.3 eV of it, so in a larger cell the band may take its electrons.", "Its H is bonded as at charge +1, and metals nearby trap the two further electrons. Except in Ga-rich films with no In, such forms nearly always lie over their site's form at +1 in HSE06, even with the Fermi level at the conduction edge."], "atoms": [{"line": "O 1s of atom 95", "is": "the most changed O within 4 Å", "neighbours_(and_how_many_O_each_metal_has)": "Zn at 1.94 Å (4 O), In at 2.04 Å (5 O), In at 2.20 Å (3 O)", "from_the_defect_Å": 3.68, "in_the_perfect_film": "Zn at 1.96 Å (4 O), In at 2.05 Å (5 O), In at 2.08 Å (5 O)", "moved_from_there_Å": 0.1, "initial-state_shift_in_r²SCAN_eV": -0.86, "of_which_the_change_from_the_perfect_film_eV": -0.75, "shift_with_the_hole_eV": {"r²SCAN": -1.35, "LAK": -1.37, "HSE06": -1.44}}, {"line": "Ga 2p of atom 28", "is": "the nearest metal to an H on metal", "neighbours": "O at 1.82, 1.83 and 1.85 Å; H at 1.62 Å; nearest metal Zn at 3.16 Å", "from_the_defect_Å": 1.62, "in_the_perfect_film": "O at 1.81, 1.82, 1.83 and 1.90 Å; nearest metal In at 3.00 Å", "moved_from_there_Å": 0.14, "initial-state_shift_in_r²SCAN_eV": -0.1, "of_which_the_change_from_the_perfect_film_eV": 0.08, "shift_with_the_hole_eV": {"r²SCAN": -0.32, "LAK": -0.35, "HSE06": -0.34}}, {"line": "In 3d of atom 17", "is": "a metal with a share of the trapped electrons", "neighbours": "O at 2.14, 2.20 and 2.38 Å; nearest metal Zn at 2.75 Å", "from_the_defect_Å": 3.74, "in_the_perfect_film": "O at 2.01, 2.05, 2.11, 2.14 and 2.42 Å; nearest metal Zn at 2.92 Å", "moved_from_there_Å": 1.76, "s_electrons_gained_in_r²SCAN": 0.29, "initial-state_shift_in_r²SCAN_eV": -0.61, "of_which_the_change_from_the_perfect_film_eV": -0.48, "shift_with_the_hole_eV": {"r²SCAN": -1.29, "LAK": -1.24, "HSE06": -1.42}}], "other_atoms_within_4_Å": {"columns": "the atom (and its neighbours), its distance from the defect in Å, its initial-state shift in r²SCAN, and the change in that from the perfect film, in eV", "rows": ["In 23 (4 O and 1 H, was 5 O) 1.91 0.09 0.37", "O 78 (Ga2Zn) 2.76 0.00 -0.22", "O 86 (In2Ga) 2.76 -0.07 0.09", "O 133 (InGaZn, was In2GaZn) 2.78 -0.47 -0.59", "O 146 (In2Zn2) 2.79 -0.51 -0.21", "O 157 (InGaZn) 2.87 -0.40 -0.64", "O 135 (GaZn2) 2.89 -0.23 -0.06", "O 164 (Ga2Zn) 2.91 -0.05 0.09", "O 132 (In2Zn) 3.00 0.30 -0.03", "Ga 34 (4 O) 3.25 -0.13 0.00", "Zn 62 (4 O) 3.61 0.14 -0.26", "Ga 27 (4 O) 3.76 -0.14 -0.18"]}, "initial-state_shifts_in_r²SCAN_of_the_cell's_95_O": {"mean_change_from_the_perfect_film_of_the_9_within_4_Å_eV": -0.26, "greatest_eV": {"here": 0.81, "at_the_same_sites_in_the_perfect_film": 0.91}, "number_over_+0.8_eV": {"here": 1, "at_the_same_sites_in_the_perfect_film": 2}}, "rough_addition_to_the_shifts_beside_the_defect_if_it_were_alone,_with_no_background_or_free_carriers,_as_a_point_charge_in_the_film's_calculated_static_permittivity_eV": -0.31, "mean_seconds_for_one_hole_on_16_vCPUs,_with_the_last_two_starting_from_r²SCAN's_orbitals": {"the start in PBEsol": 298, "r²SCAN": 517, "LAK": 638, "HSE06": 3091}, "run_times": ["r²SCAN ground state, with core levels and field gradients, in VASP, 2 runs (168 atoms): 758 to 797 s each on 16 vCPUs (Intel Xeon).", "single points with a core hole in r²SCAN, then LAK, then HSE06, in VASP, 3 runs (168 atoms): 4,150 to 4,755 s each on 16 vCPUs (AMD EPYC).", "LAK ground state, with core levels and field gradients, in VASP (168 atoms): 871 s on 16 vCPUs (AMD EPYC).", "HSE06 ground state, with core levels and field gradients, in VASP (168 atoms): 2,273 s on 16 vCPUs (Intel Xeon)."]}